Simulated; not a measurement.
{"material": "amorphous Y₀.₉La₀.₁O₁.₅ on 4H-SiC", "family": "amorphous insulators on GaN and silicon carbide", "design": {"channel": "4H-SiC", "host": "Y", "guest": "La", "share": 0.1, "nitrogen": 0}, "what": "one cell of amorphous Y₀.₉La₀.₁O₁.₅", "formula": "La4Y36O60", "method": "Quenched from the melt with the learned potential PET-MAD, which also gave the vibrations, and relaxed with its cell in r²SCAN (our DFT code). The gap with vibrations is from one snapshot, so its difference from the gap at rest is noisy. A gap is at Γ. It passes over one filled level for every 20 anions, and up to as many empty ones that are spread over fewer than ten atoms. The optical permittivity is from r²SCAN in VASP.", "check_against_measurements": {"summary": "Barriers for holes were compared with 18 photoemission values from three groups, mostly of simple oxides on GaN. A change of insulator within one group's values was 0.63 eV off, against 1.03 eV for predicting no change, but among the metal oxides alone it was hardly better than predicting no change. Barriers for electrons failed the same check (1.6 eV off, no better than no change), and oxynitrides, the interface's own dipole and the other properties are unchecked.", "properties": {"barrier for holes": {"bar": "missed, with an error in a change of 0.63 eV, where 0.5 was allowed and predicting no change gives 1.03", "least_change_taken_as_resolved": "0.65 eV"}}, "failed": {"barrier for electrons": "an error in a change of 1.63 eV, against a bar of 0.50 and 1.60 for predicting no change"}}, "known_limit": "Against 12 measured cases on GaN and SiC, ten of this method's conduction edges were within about 0.8 eV, as often high as low. MgO's was about 3 eV too low, and that of an oxide of Al and Ti 1.5 eV too high. So a change in the barrier for electrons between insulators was no better than predicting none.", "caveats": ["By our own rule, a cell is partly crystallised if its cations' strongest Bragg peak is over half a perfect crystal's. Glassy ones have 0.15 to 0.4 of it, and some lie between.", "The hybrid's gaps of these glasses can miss those of real films by about 2 eV either way. Silica's is 9.9 eV against a measured 8.9 (Afanas'ev and Stesmans, 2000), and MgO's barriers on GaN are 2.3 eV for holes and 0.1 for electrons, against a measured 1.2 and 2.8 (Supardan and colleagues, 2019)."], "quench_ps": 14.1, "partly_crystallised": false, "density_g_cm3": 5.132, "optical_permittivity_zz": 3.847, "gap_ev": {"r2scan": 3.922, "hse06": 4.909, "dielectric_dependent_pbe0": 5.732, "dielectric_dependent_pbe0_with_vibrations": 5.309}, "cations": {"La": {"anions_around": 6.75, "median_bond_angstrom": 2.507}, "Y": {"anions_around": 6.167, "median_bond_angstrom": 2.281}}, "largest_force_left_ev_angstrom": 0.033, "structure_from_learned_potential": {"lattice_angstrom": [[11.512, 0.0, 0.0], [0.0, 11.512, 0.0], [0.0, 0.0, 11.512]], "sites_fractional": [["O", 0.5881, 0.4677, 0.5561], ["Y", 0.2377, 0.7191, 0.6999], ["Y", 0.5085, 0.2134, 0.7681], ["O", 0.0415, 0.5781, 0.3675], ["Y", 0.2067, 0.6647, 0.4265], ["O", 0.3922, 0.0243, 0.194], ["Y", 0.2472, 0.8855, 0.1029], ["Y", 0.9654, 0.159, 0.4717], ["O", 0.8973, 0.7403, 0.0818], ["Y", 0.7584, 0.7568, 0.7605], ["Y", 0.0566, 0.9173, 0.3516], ["O", 0.1518, 0.0065, 0.2105], ["O", 0.83, 0.1542, 0.861], ["O", 0.4134, 0.966, 0.4513], ["O", 0.8526, 0.9265, 0.7878], ["Y", 0.9886, 0.8322, 0.9415], ["O", 0.8579, 0.501, 0.6385], ["O", 0.0974, 0.0605, 0.6903], ["Y", 0.0329, 0.6681, 0.1933], ["O", 0.3912, 0.7421, 0.1003], ["O", 0.325, 0.147, 0.7414], ["Y", 0.7822, 0.1391, 0.2297], ["O", 0.1061, 0.5834, 0.6184], ["O", 0.6723, 0.9972, 0.3171], ["O", 0.6145, 0.2092, 0.5968], ["O", 0.869, 0.2243, 0.6314], ["O", 0.131, 0.7468, 0.0383], ["O", 0.5818, 0.5847, 0.9349], ["O", 0.846, 0.7681, 0.5901], ["Y", 0.774, 0.843, 0.1669], ["Y", 0.2358, 0.9881, 0.8287], ["Y", 0.7703, 0.2936, 0.972], ["O", 0.1595, 0.5259, 0.1527], ["O", 0.1466, 0.0686, 0.4434], ["O", 0.485, 0.4297, 0.2876], ["O", 0.6125, 0.3585, 0.8474], ["Y", 0.2814, 0.0577, 0.5738], ["O", 0.3531, 0.6835, 0.5527], ["Y", 0.486, 0.0749, 0.0355], ["Y", 0.2683, 0.1252, 0.2991], ["O", 0.601, 0.0639, 0.8267], ["O", 0.8941, 0.4245, 0.9173], ["O", 0.5713, 0.7374, 0.7268], ["Y", 0.9238, 0.6192, 0.5069], ["La", 0.4988, 0.8475, 0.2557], ["O", 0.6669, 0.1577, 0.0688], ["Y", 0.7495, 0.0802, 0.6782], ["Y", 0.5151, 0.772, 0.9481], ["Y", 0.4391, 0.389, 0.4778], ["O", 0.8775, 0.0007, 0.5364], ["Y", 0.7524, 0.3671, 0.552], ["Y", 0.0375, 0.1104, 0.1005], ["O", 0.1883, 0.2639, 0.1984], ["Y", 0.7558, 0.8709, 0.453], ["O", 0.0944, 0.3469, 0.7256], ["O", 0.3722, 0.9389, 0.9524], ["Y", 0.5303, 0.4119, 0.0145], ["Y", 0.9867, 0.5154, 0.7782], ["O", 0.0983, 0.8045, 0.514], ["O", 0.797, 0.505, 0.4], ["O", 0.109, 0.8272, 0.7884], ["O", 0.4317, 0.2396, 0.9507], ["Y", 0.6468, 0.5337, 0.2823], ["Y", 0.738, 0.0001, 0.9442], ["O", 0.5916, 0.7678, 0.4158], ["O", 0.6664, 0.6857, 0.1763], ["La", 0.9381, 0.3975, 0.3008], ["O", 0.896, 0.6668, 0.8538], ["Y", 0.1691, 0.4112, 0.566], ["Y", 0.9964, 0.8967, 0.6474], ["Y", 0.263, 0.6136, 0.0018], ["La", 0.5121, 0.543, 0.7361], ["Y", 0.4828, 0.8249, 0.5739], ["Y", 0.5558, 0.0917, 0.4512], ["O", 0.139, 0.4988, 0.9051], ["O", 0.3555, 0.6588, 0.8376], ["O", 0.0973, 0.2349, 0.9475], ["O", 0.5943, 0.9184, 0.0856], ["Y", 0.041, 0.4034, 0.0422], ["O", 0.9211, 0.5199, 0.1401], ["O", 0.6905, 0.4377, 0.1139], ["Y", 0.2933, 0.4197, 0.2241], ["O", 0.1154, 0.981, 0.9779], ["O", 0.321, 0.8977, 0.6765], ["O", 0.6323, 0.964, 0.5723], ["O", 0.8916, 0.8088, 0.3225], ["La", 0.2595, 0.3288, 0.8599], ["O", 0.7956, 0.2546, 0.3852], ["O", 0.2769, 0.4736, 0.4141], ["O", 0.3564, 0.398, 0.665], ["O", 0.9067, 0.2617, 0.1221], ["Y", 0.9973, 0.197, 0.7794], ["O", 0.3508, 0.4484, 0.0385], ["O", 0.9473, 0.0792, 0.2954], ["Y", 0.7815, 0.5974, 0.0177], ["O", 0.1805, 0.7808, 0.2783], ["O", 0.3856, 0.2027, 0.4475], ["O", 0.0475, 0.3272, 0.4538], ["O", 0.8753, 0.9889, 0.0774], ["O", 0.71, 0.8015, 0.9392]]}, "structure_after_r2scan": {"lattice_angstrom": [[11.361, -0.071, -0.138], [-0.071, 11.576, -0.093], [-0.138, -0.093, 11.605]], "sites_fractional": [["O", 0.5882, 0.4599, 0.5697], ["Y", 0.2397, 0.7201, 0.7039], ["Y", 0.5109, 0.2131, 0.767], ["O", 0.0383, 0.5812, 0.3685], ["Y", 0.2062, 0.6668, 0.428], ["O", 0.3966, 0.0309, 0.1972], ["Y", 0.2466, 0.8884, 0.1021], ["Y", 0.9637, 0.1592, 0.4697], ["O", 0.8977, 0.7398, 0.0788], ["Y", 0.7582, 0.7579, 0.7586], ["Y", 0.0577, 0.919, 0.3524], ["O", 0.1518, 0.0063, 0.2112], ["O", 0.8324, 0.1554, 0.8606], ["O", 0.4126, 0.9642, 0.4525], ["O", 0.8529, 0.9274, 0.7839], ["Y", 0.9887, 0.8313, 0.9406], ["O", 0.8601, 0.495, 0.6372], ["O", 0.0984, 0.0587, 0.6911], ["Y", 0.0325, 0.6698, 0.1946], ["O", 0.3921, 0.7451, 0.1014], ["O", 0.3255, 0.1464, 0.7418], ["Y", 0.7809, 0.1351, 0.2271], ["O", 0.1034, 0.5857, 0.6219], ["O", 0.6724, 0.9914, 0.3146], ["O", 0.6151, 0.2038, 0.597], ["O", 0.8695, 0.2202, 0.63], ["O", 0.1311, 0.7471, 0.0397], ["O", 0.5849, 0.5846, 0.9346], ["O", 0.8447, 0.7651, 0.588], ["Y", 0.7745, 0.8443, 0.1597], ["Y", 0.2365, 0.9883, 0.8284], ["Y", 0.7706, 0.2922, 0.9712], ["O", 0.1617, 0.5292, 0.1555], ["O", 0.1471, 0.0732, 0.4441], ["O", 0.4841, 0.4343, 0.2957], ["O", 0.6141, 0.3577, 0.8503], ["Y", 0.2831, 0.055, 0.5753], ["O", 0.3531, 0.679, 0.5591], ["Y", 0.4846, 0.0765, 0.038], ["Y", 0.2687, 0.1274, 0.3019], ["O", 0.6032, 0.0632, 0.8173], ["O", 0.8917, 0.4275, 0.9193], ["O", 0.57, 0.7365, 0.7238], ["Y", 0.9224, 0.6144, 0.5107], ["La", 0.4993, 0.8491, 0.2536], ["O", 0.6679, 0.1569, 0.0647], ["Y", 0.7501, 0.0765, 0.6761], ["Y", 0.5163, 0.7715, 0.9512], ["Y", 0.4377, 0.3885, 0.481], ["O", 0.8818, 0.9966, 0.5305], ["Y", 0.7525, 0.3615, 0.5508], ["Y", 0.039, 0.1124, 0.1002], ["O", 0.1883, 0.2641, 0.2008], ["Y", 0.7568, 0.8662, 0.4484], ["O", 0.0934, 0.3471, 0.7245], ["O", 0.3717, 0.9386, 0.9547], ["Y", 0.5309, 0.4128, 0.0128], ["Y", 0.986, 0.514, 0.7808], ["O", 0.102, 0.8076, 0.5141], ["O", 0.7905, 0.5037, 0.4007], ["O", 0.1098, 0.8277, 0.7893], ["O", 0.4336, 0.2392, 0.9499], ["Y", 0.6432, 0.5421, 0.2809], ["Y", 0.7376, 0.0017, 0.9401], ["O", 0.5879, 0.7608, 0.4121], ["O", 0.6621, 0.6903, 0.1712], ["La", 0.9306, 0.3991, 0.2993], ["O", 0.8949, 0.666, 0.851], ["Y", 0.1664, 0.4153, 0.568], ["Y", 0.997, 0.895, 0.6459], ["Y", 0.2639, 0.6139, 0.0068], ["La", 0.5099, 0.5431, 0.7375], ["Y", 0.483, 0.8229, 0.5721], ["Y", 0.5576, 0.0894, 0.4489], ["O", 0.1389, 0.4977, 0.9081], ["O", 0.3553, 0.6605, 0.844], ["O", 0.0993, 0.2369, 0.9471], ["O", 0.5948, 0.9214, 0.0803], ["Y", 0.0423, 0.4041, 0.0432], ["O", 0.922, 0.5201, 0.1397], ["O", 0.6888, 0.4403, 0.1175], ["Y", 0.2936, 0.4211, 0.2272], ["O", 0.1172, 0.9822, 0.9783], ["O", 0.3229, 0.8973, 0.6773], ["O", 0.635, 0.9597, 0.5665], ["O", 0.8921, 0.8116, 0.3167], ["La", 0.2607, 0.3303, 0.8594], ["O", 0.7881, 0.2485, 0.3834], ["O", 0.2738, 0.4722, 0.4165], ["O", 0.3534, 0.3997, 0.6662], ["O", 0.9074, 0.2627, 0.1218], ["Y", 0.9991, 0.1955, 0.7781], ["O", 0.351, 0.4485, 0.0426], ["O", 0.9488, 0.0822, 0.2931], ["Y", 0.7823, 0.595, 0.0146], ["O", 0.1832, 0.7828, 0.2818], ["O", 0.3887, 0.2021, 0.4484], ["O", 0.0382, 0.332, 0.4555], ["O", 0.8756, 0.991, 0.0758], ["O", 0.7136, 0.8051, 0.9366]]}, "run_times": ["r²SCAN and HSE06 on the channel's crystal in our DFT code (8 atoms): 8 s on 16 vCPUs (Intel Xeon).", "melt, quench and vibrations of the glass with PET-MAD, 6 runs (100 atoms): 885 to 1,551 s each on 4 vCPUs (AMD EPYC, Intel Xeon).", "r²SCAN relaxation of the glass in our DFT code, 6 runs (100 atoms): 104 to 495 s each on 16 vCPUs (AMD EPYC, Intel Xeon).", "levels of the glass in our DFT code, once with HSE06 and twice with dielectric-dependent PBE0, 6 runs (100 atoms): 211 to 516 s each on 16 vCPUs (AMD EPYC, Intel Xeon).", "melt and quench of the insulator on the channel with PET-MAD, 10 runs (270 atoms): 835 to 1,070 s each on 16 vCPUs (AMD EPYC, Intel Xeon).", "r²SCAN relaxation of the stack in our DFT code, 10 runs (366 atoms): 202 to 827 s each on 16 vCPUs (Intel Xeon)."]}